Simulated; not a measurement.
{"formula": "BaGe4O9", "space_group": "P321", "property": "point defect", "of": {"defect": "F on O's site", "site": ["O", "6g", 0.1115, 0.7868, 0.6916]}, "method": {"name": "r²SCAN supercell at one k-point, searched from several starting structures in PBEsol, corrected for its size, and set against HSE06's band edges", "program": "VASP 6.6.1, with our DFT code for the band edges and the permittivity, and pydefect 0.10.1 for the correction", "known_error": "Twenty donors' levels were 0.15 eV from measured ones on average, but the seven deeper than 0.1 eV were 0.4 off and the worst 1.4; formation energies were 0.5 eV off for Schottky and Frenkel pairs, nearly all in halides, and a like calculation of neutral oxygen vacancies was 0.8 eV off."}, "notes": ["The remaining notes are on the crystal's structure and ground state.", "The gap in r²SCAN is typically 20 to 30% too narrow, by our tests."], "caution": "Some of these results are doubtful; see the notes after them.", "structure": {"cell": {"a": 11.649, "c": 4.755}, "sites": [["Ba", "3e", 0.332, 0, 0], ["Ge", "1a", 0, 0, 0], ["Ge", "2d", "1/3", "2/3", 0.1011], ["Ge", "3f", 0.821, 0, 0.5], ["Ge", "6g", 0.1498, 0.6625, 0.5916], ["O", "3f", 0.5179, 0, 0.5], ["O", "6g", 0.0636, 0.1519, 0.2352], ["O", "6g", 0.1115, 0.7868, 0.6916], ["O", "6g", 0.182, 0.5885, 0.8753], ["O", "6g", 0.2501, 0.5137, 0.3256]], "relaxed_in": "r²SCAN", "starting_structure": "a calculated one from the Materials Project"}, "values": {"host_band_gap_eV": 5.2, "stable_charges": [1, -1], "transition_levels": [{"charges": "+1/-1", "above_valence_band_eV": 3.88, "below_conduction_band_eV": 1.32}], "formation_energy_with_fermi_level_at_valence_band_top_eV": {"+1": -2.26, "-1": 5.49}, "formation_energy_with_fermi_level_in_mid_gap_eV": 0.34, "growth_for_these_energies": {"favours_the_defect": "most", "chemical_potentials_from_elements_at_0_K_eV": {"F": -3.87, "O": -2.73}, "in_equilibrium_with": ["elemental Ge", "solid GeO₂ from the Materials Project", "solid BaF₂ from the Materials Project"]}}, "ground_state": {"method": "r²SCAN", "program": "our DFT code", "energy_above_hull_meV_per_atom": 0, "magnetic_order": "none"}, "notes_on_the_results": {"notes": ["Charges from +1 to −1 were calculated, in a supercell of 84 atoms whose images lie 9.5 Å apart. There, at one mean-value k-point, away from Γ, VASP relaxed 13 defect structures with PBEsol, and then, with r²SCAN, the best at each charge that the defect held. A relaxation stops, often at its first step in the second functional, once it is predicted to gain under 4 meV more in the first or 8 meV in the second, and that gain is counted. One that runs out of steps may have up to 50 meV left. The size correction (after Kumagai and Oba) uses a static permittivity of 9.8 to 12.0 by axis. Of three sites it is on the one that is lowest at a charge of +1, by 0.04 and 0.04 eV in PBEsol. Its other charges were started only there, and on another site its levels may differ. Of the nine sites that O has, only three were calculated.", "Aligned by the mean electrostatic potential, HSE06's valence-band top lies 0.82 eV below r²SCAN's, and its conduction-band bottom 0.34 eV above r²SCAN's, whose gap is 4.04 eV with the supercell's settings. Unless it is said below, a deep level stays put while those edges move, so its depth changes by that edge's shift.", "The level (+1/−1) takes more than one electron at once (negative U), and there the charge 0 lies 0.13 eV higher with its electron self-trapped (and its self-interaction taken out).", "At a charge of +1, it has 2 Ge at 2.01 Å, where O had 2 Ge at 1.78 Å, and lies 0.3 Å off the site. At a charge of −1, it has 1 Ge at 1.85 Å and 1 Ba at 2.63 Å, where O had 2 Ge at 1.78 Å (of which 1 Ge is now 2.85 Å away), and lies 1.3 Å off the site.", "The following capture's numbers are only for information, and aren't settled, since one of its two states is never stable. At a charge of 0 the defect can capture a hole from the valence-band top, which frees 4.01 eV. The atoms then move, by 6.4 amu^½ Å in mass-weighted distance, and give 2.41 eV to phonons, so the emission peaks at 1.60 eV. Of that relaxation, 0.41 eV is the correction for the cell's size, mostly for the ions' polarisation beyond it. The motion and its forces are only those within the cell. By the forces that set off that motion, the phonons' mean energy is 46 meV, and so the Huang–Rhys factor is 52. That makes the band 0.79 eV wide at half its height in the cold, and 0.93 eV at 300 K. The two states' parabolas cross 0.26 eV up, which is the classical barrier to capture without light. Any error in HSE06's gap passes into these energies. This capture is at the level (+1/0), 4.01 eV above the valence-band top and 1.19 eV below the conduction-band bottom. That isn't among the levels above, since the state at a charge of 0 misses being stable by 0.13 eV where it comes nearest. In that state the electron traps itself. 40% of its orbital is on one Ge, with 38% in all on three O and 9% on one F nearby. The Ge's 4 bonds to O, of 1.75 to 2.14 Å, lengthen by between 0.04 and 0.62 Å, and its bond to F, of 2.00 Å, lengthens by 0.51 Å. The Ge moves 0.32 Å relative to those neighbours. A bond breaks between one Ge and one O, which part from 2.14 to 2.76 Å. A bond breaks between one F and one Ge, which part from 2.00 to 2.51 Å.", "With the Fermi level at the valence-band top, the formation energy is 1.75 eV at a charge of 0. By these runs that charge is never stable.", "F₂ and O₂ are taken as no richer than at 1000 K and 1 bar, and all else is at 0 K. With the Fermi level less than 2.26 eV above the valence-band top its energy is below zero, so it would form until it had pushed the Fermi level back.", "Only the nearest neighbours are listed, so longer bonds may be left out. HSE06 often makes so wide a gap too narrow, by a few tenths of an eV or, in the widest, by over 2 eV, so levels may lie further from one edge or both than is given, and one just inside the true gap may be missed. The edges' error also passes into the formation energies of charged states, and of those with a shallow or localised carrier.", "The remaining notes are on the crystal's structure and ground state.", "The crystal's relaxation began in space group P3 with 42 atoms in the primitive cell, and ended within 0.03 Å of the higher symmetry of space group P321."]}, "run_times": {"this_property": ["Our DFT code, r²SCAN single point (42 atoms, 20 k-points): 30 s on 4 vCPUs (AMD EPYC).", "Our DFT code, r²SCAN single point (42 atoms, 81 k-points): 27 s on 16 vCPUs (AMD EPYC).", "Our DFT code, HSE06 single point with band energies (42 atoms, 16 k-points, bands at 2 k-points): 5.9 min on 16 vCPUs (AMD EPYC).", "Our DFT code, r²SCAN single point with band energies (42 atoms, 45 k-points, bands at 4 k-points): 21 s on 16 vCPUs (AMD EPYC).", "Our DFT code, r²SCAN DFPT Γ-point phonons, permittivity and Born charges with their ground state (42 atoms, 20 k-points, further k-points of its own for the field's response): 5.1 min on 16 vCPUs (AMD EPYC).", "pydefect, finite-size charge corrections, 16 runs: 2 to 3 s each on 4 vCPUs (AMD EPYC), summing to 34 s.", "Its runs, timed or not, include those on the perfect crystal, and any on an element, but not those behind its hull of competing phases."]}}